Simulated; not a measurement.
{"formula": "Sr2Zr3O8", "space_group": "C2/m", "property": "point defect", "of": {"defect": "F on O's site", "site": ["O", "8j", 0.1037, 0.2163, 0.8916]}, "method": {"name": "r²SCAN supercell at one k-point, searched from several starting structures in PBEsol, relaxed in VASP, given its energies by single points in our DFT code, corrected for its size, and set against HSE06's band edges", "program": "VASP 6.6.1 for the supercells' structures, with our DFT code for their energies, our DFT code for the band edges and the permittivity, and pydefect 0.10.1 for the correction", "known_error": "Twenty donors' levels were 0.15 eV from measured ones on average, but the seven deeper than 0.1 eV were 0.4 off and the worst 1.4; formation energies were 0.5 eV off for Schottky and Frenkel pairs, nearly all in halides, and a like calculation of neutral oxygen vacancies was 0.8 eV off. All those tests but the oxygen vacancies' had VASP's energies for the supercells, and not our DFT code's. The cells weren't relaxed again in our DFT code, which would usually change the energies only slightly. A capture's relaxation and emission peak are more sensitive to that."}, "notes": ["Charges from +1 to −1 were calculated, in a supercell of 65 atoms whose images lie 10.0 Å apart. There, at one mean-value k-point, away from Γ, VASP relaxed twelve defect structures with PBEsol, and then, with r²SCAN, the best at each charge that the defect held. A relaxation stops, often at its first step in the second functional, once it is predicted to gain under 4 meV more in the first or 8 meV in the second, and that gain is counted. One that runs out of steps may have up to 50 meV left. The size correction (after Kumagai and Oba) uses a static permittivity of 9.8 to 19.8 by axis. Of three sites it is on the one that is lowest at a charge of +1, by 0.02 and 0.19 eV in PBEsol. Its other charges were started only there, and on another site its levels may differ.", "The remaining notes are on the crystal's structure and ground state.", "The gap in r²SCAN is typically 20 to 30% too narrow, by our tests."], "caution": "Some of these results are doubtful; see the notes after them.", "structure": {"cell": {"a": 11.857, "b": 6.581, "c": 5.492, "beta": 110.93}, "sites": [["Sr", "4i", 0.2801, 0, 0.842], ["Zr", "2a", 0, 0, 0], ["Zr", "4h", 0, 0.2631, 0.5], ["O", "4i", 0.0966, 0, 0.4079], ["O", "4i", 0.3972, 0, 0.5465], ["O", "8j", 0.1037, 0.2163, 0.8916]], "relaxed_in": "r²SCAN", "starting_structure": "a guess, made by putting other elements into a structure that a learned potential had relaxed, and scaling its cell"}, "values": {"host_band_gap_eV": 5.5, "stable_charges": [1, 0], "further_charges_may_be_stable": true, "transition_levels": [{"charges": "+1/0", "above_valence_band_eV": 4.78, "below_conduction_band_eV": 0.72, "kind": "electron localised at the defect"}], "formation_energy_with_fermi_level_at_valence_band_top_eV": {"+1": -3.91, "0": 0.87}, "formation_energy_with_fermi_level_in_mid_gap_eV": -1.15, "growth_for_these_energies": {"favours_the_defect": "most", "chemical_potentials_from_elements_at_0_K_eV": {"F": -5.73, "O": -5.44}, "in_equilibrium_with": ["the phases into which the crystal would decompose, in its place", "solid SrZrO₃ from the Materials Project", "solid SrF₂ from the Materials Project", "solid ZrO (structure by analogy)"]}, "unpaired_electrons": {"+1": 0, "0": 1}, "capture_of_a_carrier": {"charge_before": 0, "captures": "hole", "zero_phonon_line_eV": 4.78, "relaxation_energy_eV": 1.09, "mean_phonon_energy_meV": 63, "huang_rhys_factor": 17.4, "classical_barrier_to_nonradiative_capture_eV": 3.13, "emission_peak_if_radiative_eV": 3.69, "emission_width_at_300_K_eV": 0.67}}, "ground_state": {"method": "r²SCAN", "program": "our DFT code", "energy_above_hull_meV_per_atom": 62, "magnetic_order": "none"}, "notes_on_the_results": {"notes": ["Aligned by the mean electrostatic potential, HSE06's valence-band top lies 0.73 eV below r²SCAN's, and its conduction-band bottom 0.35 eV above r²SCAN's, whose gap is 4.42 eV with the supercell's settings. Unless it is said below, a deep level stays put while those edges move, so its depth changes by that edge's shift.", "The formation energies and levels are from single points in our DFT code with r²SCAN, at the same k-point, on the structures that VASP relaxed: the perfect cell's and the defect's at a charge of +1, and also as the trapped electron distorts it. The elements' energies are our DFT code's too, as the chemical potentials are. The structures, the spins, the orbitals that decide which states count and the relaxation that follows a capture are VASP's. So are r²SCAN's own gap and band edges above, and the energy by which the perfect crystal traps a carrier, which therefore compares only roughly with the energies here.", "At the level (+1/0) the electron is localised on a pair of Zr that were 3.25 Å apart. Its energy is taken from the orbital that it fills, in the distorted cell with that orbital empty, since r²SCAN would spread it out, and moves with the conduction-band bottom from r²SCAN to HSE06. It isn't known whether the defect can turn negative, since no starting structure put a second electron into the first one's distortion.", "At a charge of +1, it has 2 Zr at 2.27 to 2.31 Å, 2 Sr at 2.49 to 2.68 Å and 1 O at 2.77 Å, where O had 2 Zr at 2.09 Å, 2 Sr at 2.47 to 2.62 Å and 1 O at 2.75 Å. At a charge of 0 the defect has the localised electron. It is shared by two Zr, which close from 3.25 to 3.05 Å and hold 37% and 34% of its orbital.", "These energies put the crystal 62 meV per atom above its competing phases of other formulas, so it is taken as level with them, which narrows the chemical potentials' range or fixes them.", "At a charge of 0 the defect can capture a hole from the valence-band top, which frees 4.78 eV. The atoms then move, by 2.2 amu^½ Å in mass-weighted distance, and give 1.09 eV to phonons, so the emission peaks at 3.69 eV. Of that relaxation, 0.39 eV is the correction for the cell's size, mostly for the ions' polarisation beyond it. The motion and its forces are only those within the cell. By the forces that set off that motion, the phonons' mean energy is 63 meV, and so the Huang–Rhys factor is 17. That makes the band 0.62 eV wide at half its height in the cold, and 0.67 eV at 300 K. The two states' parabolas cross 3.1 eV up, which is the classical barrier to capture without light. Any error in HSE06's gap passes into these energies. Stiff modes rule the phonons' mean energy, so the Huang–Rhys factor is a lower bound. The hole is taken from its band's edge, though by this method it first traps itself in this crystal, by 0.77 eV, which would lower the zero-phonon line by as much. In our tests in GaN, this method's emission peaks were 0.15 to 0.9 eV too low.", "At a charge of −1 the extra electrons spread widely from each of the search's usual starting structures that settled in PBEsol, whose conduction band lies too low. So four distorted starting structures were relaxed again at a k-point where that band lies 0.18 eV higher. None gave a settled structure with those electrons localised in the gap. A DX centre isn't ruled out.", "By this method an electron also traps itself in the perfect crystal, by 0.35 eV, so no more than the rest of its depth binds it to the defect.", "F₂ and O₂ are taken as no richer than at 1000 K and 1 bar, and all else is at 0 K. With the Fermi level less than 3.91 eV above the valence-band top its energy is below zero, so it would form until it had pushed the Fermi level back. No growth is in equilibrium with so unstable a crystal. Its own atoms' chemical potentials are on average 0.06 eV higher than those that are used, and one element's may be many times that, which would shift the formation energies, but not the levels.", "Only the nearest neighbours are listed, so longer bonds may be left out. HSE06 often makes so wide a gap too narrow, by a few tenths of an eV or, in the widest, by over 2 eV, so levels may lie further from one edge or both than is given, and one just inside the true gap may be missed. The edges' error also passes into the formation energies of charged states, and of those with a shallow or localised carrier."]}, "run_times": {"this_property": ["Our DFT code, r²SCAN single point (13 atoms, 48 k-points): 6 s on 4 vCPUs (AMD EPYC).", "Our DFT code, HSE06 single point with band energies (13 atoms, 30 k-points, bands at 6 k-points): 82 s on 16 vCPUs (AMD EPYC).", "Our DFT code, r²SCAN single point with band energies (13 atoms, 100 k-points, bands at 4 k-points): 10 s on 4 vCPUs (AMD EPYC).", "Our DFT code, r²SCAN DFPT Γ-point phonons, permittivity and Born charges with their ground state (13 atoms, 48 k-points, further k-points of its own for the field's response): 20 s on 16 vCPUs (AMD EPYC).", "pydefect, finite-size charge corrections, 16 runs: 2 to 4 s each on 4 vCPUs (AMD EPYC), summing to 36 s.", "Our DFT code, r²SCAN single point, 3 runs (65 atoms, 1 k-point): from 10 s to 36 s (charged cell) on 4 vCPUs (Intel Xeon), summing to 75 s.", "Our DFT code, r²SCAN single point with band energies (13 atoms, 100 k-points, bands at 15 k-points): 19 s on 4 vCPUs (Intel Xeon).", "Its runs, timed or not, include those on the perfect crystal, and any on an element, but not those behind its hull of competing phases."]}}